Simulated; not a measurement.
{"formula": "W2Fe3Ir4", "space_group": "C2/m", "property": "magnetocrystalline anisotropy and orbital moments", "method": {"name": "r²SCAN with spin–orbit coupling, in the projected form, by second variation, summed by tetrahedra, without the spins' canting", "program": "dft", "known_error": "On 20 ferromagnetic metals in our tests, given their measured structures and orders, it had the measured easy direction for 16 and the anisotropy constant within a factor of two for 10, but another order can reverse its sign. r²SCAN has no unique form for spins that can tilt. On 60 random magnets with small cells, in the DFT code but with smearing, older PAW data and coarser k-meshes, the spin–orbit part in its multicollinear form, which we trust less, differed from the projected form's by a median of 21%, and had the other sign for 6."}, "notes": ["The anisotropy field is 2K/M, the magnetic hardness is √(K/μ₀M²), and the bound on the energy product is for a coercivity as large as that field.", "With so heavy an element, second variation can be a third off a self-consistent result.", "The anisotropy is for 0 K, and includes the dipolar energy. We haven't tested the orbital moments against measurements.", "An element's sites are numbered as they come in the structure.", "The remaining notes are on the crystal's structure and ground state.", "r²SCAN puts the magnetic metals Cr, Fe and Co too low in energy beside many of their compounds, so one that has been made can seem unstable, most of all where that element is among its competing phases.", "r²SCAN can give a metal moments that are too large, or that the real one lacks, and can choose the wrong order."], "structure": {"cell": {"a": 8.526, "b": 3.799, "c": 8.066, "beta": 107.17}, "sites": [["W", "4i", 0.3334, 0, 0.7796], ["Fe", "2a", 0, 0, 0], ["Fe", "4i", 0.3349, 0, 0.4438], ["Ir", "4i", 0.0045, 0, 0.3375], ["Ir", "4i", 0.3354, 0, 0.1117]], "relaxed_in": "r²SCAN", "starting_structure": "a calculated one from the Alexandria database"}, "values": {"anisotropy_constant_MJ_per_m3": 2.33, "anisotropy_energy_meV_per_magnetic_atom": 0.61, "easy_axis": "[1 0 0.29]", "direction_is_clear_of_the_k_point_error": true, "anisotropy_field_T": 7.6, "magnetic_hardness_parameter": 2.22, "bound_on_the_energy_product_kJ_per_m3": 118, "spin_magnetisation_T": 0.77, "orbital_moments_μB": {"spins along [1 0 0.29]": {"W": 0.008, "Fe1": 0.095, "Fe2": 0.104, "Ir1": -0.008, "Ir2": 0.007}, "spins along b": {"W": -0.01, "Fe1": 0.086, "Fe2": 0.098, "Ir1": 0.015, "Ir2": 0.01}}}, "ground_state": {"method": "r²SCAN", "program": "dft", "energy_above_hull_meV_per_atom": 102, "magnetic_order": "ferromagnetic"}, "notes_on_the_results": {"notes": ["Spin–orbit coupling is added to the collinear state by second variation. In r²SCAN the spin moments within atomic spheres are W −0.25, Fe1 2.83, Fe2 2.92, Ir1 0.18, Ir2 0.09 μB.", "The easiest direction is [1 0 0.29]. Spins along b cost 0.61 meV per magnetic atom more, and along [0.02 0 1], the hardest, 0.61. The barrier between the first two is K = 2.33 MJ/m³, to within about 0.14 from the k-points and how they are summed.", "In meV per magnetic atom, the energy along b less that along [1 0 0.29] is made of +0.67 from spin–orbit coupling in second variation with smearing, −0.07 from removing the smearing and +0.01 from the dipolar fields between the atoms (without a sample's shape). Half the change in each element's spin–orbit energy is W +0.61, Fe −0.09, Ir +0.07. That splits what two elements cause together equally between them, and would add up to the first part if second order were exact.", "Orbital moments are means over a site's atoms, projected on orthogonalised (Löwdin) atomic orbitals, in second variation, and positive where parallel to the atom's spin.", "The dipolar part is summed over the spin density of the run without spin–orbit coupling. It leaves out each atom's field on itself, taking an atom to be all the points that lie nearest to it.", "In its projected form, r²SCAN sees the spin density only along the direction that is being tested, so a tilt of the spins away from that direction has no exchange field. Symmetry lets the spins cant when they lie along some of these directions. The projected form leaves out the energy of that canting, which can exceed the whole anisotropy, and reverse its sign.", "The finest k-mesh has 2,400 points. The directions' energies are summed on it by tetrahedra, which have no smearing but converge more slowly with the k-mesh. The density, the spin and orbital moments and the elements' shares have a Gaussian smearing of 0.1 eV. The PAW data and the cutoff, of 627 eV, are the defaults of the DFT code."]}, "run_times": {"this_property": ["r²SCAN single point (9 atoms, 300 k-points, spin-polarised): 25 s on 8 vCPUs (Intel Xeon).", "NumPy and SciPy, dipolar sum over the spin density: 4 s on 8 vCPUs (Intel Xeon).", "r²SCAN single point with force-theorem magnetic anisotropy, continued from the converged state, 2 runs (9 atoms, 300 k-points, spin-polarised): 80 s and 4.8 min (2,400-point k-mesh for the non-self-consistent bands) on 8 vCPUs (Intel Xeon).", "Together these used 53 vCPU-minutes."]}}